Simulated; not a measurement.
{"reaction": "Hf(iBu)Cl3 → HfHCl3 + Me2C=CH2", "what": "β-Hydride elimination from iBu in trichloro(isobutyl)hafnium, in the gas", "ligands": {"iBu": "isobutyl"}, "about": "Each species is calculated as one uncharged molecule in vacuum, in its lowest form found, whatever its form in a real solid, liquid or vapour. Molecules are chosen to fill series, and some have never been made.", "series": ["β-Hydride elimination from iBu in M(iBu)Cl3, in the gas", "β-Hydride elimination from X in HfCl3X, in the gas", "β-Hydride elimination from iBu in Hf(iBu)Z3, in the gas"], "method": {"program": "The DFT code, in Gaussian basis sets, with all electrons and scalar relativity (X2C).", "structures": "Shapes, conformers and spins were searched with the learned potential OrbMol-v2. The lowest few of each spin were then relaxed in PBE0-D3(BJ), which also gave the harmonic vibrations. That used x2c-TZVPPall on C and H, and the energies' basis on other atoms.", "energies": "Single points on those structures, each with a search for lower electronic states, in x2c-TZVPPall (quadruple zeta from K on) with added diffuse functions, and with no counterpoise correction. Open shells are unrestricted, and so is a singlet where that lowers it. Each species has the spin that is lowest in ωB97M-V, which is the main method. ωB97M(2) is a double hybrid.", "CCSD(T)": "On restricted Hartree–Fock orbitals, in x2c-TZVPPall, plus MP2's change on going to x2c-QZVPPall with added diffuse functions. Hf to Hg instead have cc-pwCVTZ-PP and cc-pwCVQZ-PP, with core potentials. The valence is correlated, with any shells just under it, and the rest is frozen. It isn't extrapolated to a complete basis.", "thermal_terms": "An ideal gas at 1 bar, of rigid rotors with PBE0-D3(BJ)'s unscaled harmonic vibrations. The entropy of modes under about 100 cm⁻¹ is damped by Grimme's formula. Only one conformer counts, so entropies and free energies of floppy molecules are rough. All the methods share these terms, and the spin–orbit shift.", "charges_and_bond_orders": "Intrinsic charges and spin populations come from the DFT code's own form of intrinsic atomic orbitals, and bond orders are Wiberg–Mayer indices in similar orbitals.", "spin_orbit_coupling": "Its shift is that of self-consistent two-component PBE0, in a triple-zeta basis with spin–orbit core potentials on heavy atoms. A light degenerate radical has its first-order lowering instead, and a free F, Cl or Br atom has its hydride's shift plus that lowering (an atom's from the DFT code's built-in PBE atom)."}, "check_against_measurements": "This kind of step is unchecked, as the check had no such case. On 16 measured enthalpies of reductive elimination (of H2, CH4, SiH4 or a halogen, mostly from groups 13 and 14), ωB97M-V is off by a mean of 11 kJ/mol (3.7%), and passes the marks that were set beforehand.", "check_of_the_search": "Of 139 random reactions that were searched again, with 2.5 times the effort and other random starts, 0 of 263 species and 2 of 32 saddles came out over 4 kJ/mol lower. The largest fall in a barrier was 41 kJ/mol (13%). The reaction enthalpies moved by a mean of 0.1 kJ/mol (0.04%). That leaves out 1 whose repeat hadn't ended.", "products_less_reactants": {"enthalpy_at_298_K_kJ_per_mol": {"ωB97M-V": 119.0, "PBE0-D3(BJ)": 129.7, "r²SCAN-D4": 124.4, "ωB97M(2)": 126.2, "CCSD(T)": 120.6}, "agreement": "The 5 values agree on its sign. They span 11 kJ/mol, or 9% of ωB97M-V's.", "its_parts_kJ_per_mol": {"ωB97M-V electronic energy": 134.4, "spin–orbit shift": -0.1, "PBE0-D3(BJ) zero-point energy": -15.6, "heating to 298 K": 0.3}, "PBE0-D3(BJ)_entropy_at_298_K_J_per_mol_K": 169, "ωB97M-V_Gibbs_energy_at_1_bar_kJ_per_mol": {"298 K": 69, "500 K": 32, "700 K": -5}, "D3(BJ)_dispersion's_part_of_PBE0's_value_kJ_per_mol": 18.8}, "barrier": {"path": "One step, in the reactant's spin, in which a hydrogen moves from the ligand's β carbon to the centre, through a four-membered ring. No other mechanism was searched, and one may be faster.", "search": "It's the lowest found in 16 tries with the learned potential OrbMol-v2, refined in PBE0-D3(BJ). It was followed downhill to both sides in PBE0-D3(BJ) too.", "check_against_measurements": "This reaction counts as unchecked, as the check had too few cases like it. A check on 9 measured activation energies (of β-hydride elimination from alkyls of B, Al and Ga, and of the decay of SiH4, Si2H6 and GeH4) missed its marks, as only 5 gave a saddle in PBE0. With ωB97M-V added for such saddles, 9 of the same cases give one, and ωB97M-V is off by a mean of 10 kJ/mol (6.3%), and most on Si2H6, whose saddle lies under its products. Its changes between like molecules are 83% off, and too few are clear for a verdict.", "notes": ["In enthalpy the saddle lies below the separate products, so parting those takes more than this barrier."], "from_the_separate_reactants_to_the_saddle_without_tunnelling": {"enthalpy_at_298_K_kJ_per_mol": {"ωB97M-V": 102.8, "PBE0-D3(BJ)": 103.0, "r²SCAN-D4": 99.2, "ωB97M(2)": 104.8, "CCSD(T)": 106.9}, "agreement": "The 5 values agree on its sign. They span 8 kJ/mol, or 7% of ωB97M-V's.", "its_parts_kJ_per_mol": {"ωB97M-V electronic energy": 114.2, "spin–orbit shift": 0.1, "PBE0-D3(BJ) zero-point energy": -10.3, "heating to 298 K": -1.2}, "PBE0-D3(BJ)_entropy_at_298_K_J_per_mol_K": -9, "ωB97M-V_Gibbs_energy_at_1_bar_kJ_per_mol": {"298 K": 105, "500 K": 106, "700 K": 107}, "D3(BJ)_dispersion's_part_of_PBE0's_value_kJ_per_mol": 0.0}, "saddle_in_PBE0-D3(BJ)": {"imaginary_wavenumber_cm⁻¹": 245, "breaking": [{"bond": "C–H", "length_Å": 1.803, "order": 0.21}, {"bond": "Hf–C", "length_Å": 2.43, "order": 0.39}], "forming": [{"bond": "Hf–H", "length_Å": 1.837, "order": 0.61}], "moving_hydrogen's_intrinsic_charge_e": -0.2, "centre's_intrinsic_charge_e": 1.19, "atoms_Å": "Hf 0.000 0.000 0.000; C -2.871 -2.046 -0.428; C -1.687 -2.048 0.493; C -1.987 -2.191 1.955; C -0.440 -2.390 0.009; H -3.287 -3.058 -0.436; H -2.591 -1.792 -1.450; H -3.648 -1.362 -0.089; H -1.715 -0.249 0.610; H -1.100 -2.040 2.569; H -2.768 -1.505 2.279; H -2.340 -3.214 2.123; H -0.317 -2.631 -1.040; H 0.325 -2.739 0.693; Cl 0.404 -0.083 -2.300; Cl -0.562 2.245 0.343; Cl 1.780 -0.316 1.480"}}, "rates": {"method": "Transition-state theory for this one path, with no tunnelling or recrossing. It's capped where the step or its reverse would outrun the collisions of hard spheres 5 Å across. It's the forward rate alone, in the high-pressure limit, so a small molecule at a reactor's pressure can be far slower, and a surface far faster. The rates aren't checked against measurements, and an error of 10 kJ/mol changes one 8-fold at 300 °C. The methods share their entropies, whose error can be tenfold too, and isn't in the spread.", "200 °C": {"log10_of_the_rate_per_s": {"ωB97M-V": 1.3, "PBE0-D3(BJ)": 1.3, "r²SCAN-D4": 1.7, "ωB97M(2)": 1.1, "CCSD(T)": 0.8}, "spread_across_methods_in_powers_of_ten": 0.8, "in_ωB97M-V": {"set_by": "the saddle", "ΔH_kJ_per_mol": 102, "log10_of_the_prefactor_of_exp(−ΔH/RT)_per_s": 12.6}}, "300 °C": {"log10_of_the_rate_per_s": {"ωB97M-V": 3.4, "PBE0-D3(BJ)": 3.4, "r²SCAN-D4": 3.7, "ωB97M(2)": 3.2, "CCSD(T)": 3.0}, "spread_across_methods_in_powers_of_ten": 0.7, "in_ωB97M-V": {"set_by": "the saddle", "ΔH_kJ_per_mol": 102, "log10_of_the_prefactor_of_exp(−ΔH/RT)_per_s": 12.7}}, "400 °C": {"log10_of_the_rate_per_s": {"ωB97M-V": 4.9, "PBE0-D3(BJ)": 4.9, "r²SCAN-D4": 5.2, "ωB97M(2)": 4.7, "CCSD(T)": 4.6}, "spread_across_methods_in_powers_of_ten": 0.6, "in_ωB97M-V": {"set_by": "the saddle", "ΔH_kJ_per_mol": 102, "log10_of_the_prefactor_of_exp(−ΔH/RT)_per_s": 12.8}}}, "species": [{"species": "Hf(iBu)Cl3", "name": "trichloro(isobutyl)hafnium", "formula": "C4H9Cl3Hf", "spin": "singlet", "starts_relaxed": {"by the learned potential": 24, "by DFT, until clearly higher": 3}, "in_PBE0-D3(BJ)": {"bonds_to_the_centre": [{"ligand": "iBu", "count": 1, "distances_Å": {"Hf–C": 2.15}, "bond_order": 0.89, "relaxed_force_constant_N_per_m": 232, "ligand's_intrinsic_charge_e": -0.25}, {"ligand": "Cl", "count": 1, "distances_Å": {"Hf–Cl": 2.313}, "bond_order": 1.08, "relaxed_force_constant_N_per_m": 250, "ligand's_intrinsic_charge_e": -0.31}, {"ligand": "Cl", "count": 2, "distances_Å": {"Hf–Cl": 2.327}, "bond_order": 1.02, "relaxed_force_constant_N_per_m": 235, "ligand's_intrinsic_charge_e": -0.35}], "angles_degrees": {"C–Hf–Cl": [106, 107], "Cl–Hf–Cl": [110, 117]}, "centre's_charge_e": {"intrinsic": 1.26, "Bader": 2.36}, "dipole_moment_D": 2.56, "highest_filled_level_eV": -7.78, "orbital_gap_eV": 6.14, "zero_point_energy_kJ_per_mol": 324.5, "entropy_at_298_K_J_per_mol_K": 471, "strongest_harmonic_infrared_bands_[cm⁻¹,km/mol]": [[373, 66], [383, 85], [2750, 102], [3046, 48], [3128, 40]], "atoms_Å": "Hf 0.000 0.000 0.000; C -3.440 -1.645 0.030; C -2.132 -1.545 0.800; C -2.174 -2.314 2.112; C -0.922 -1.941 -0.063; H -3.629 -2.686 -0.240; H -3.405 -1.056 -0.888; H -4.280 -1.288 0.629; H -2.062 -0.467 1.104; H -1.241 -2.198 2.668; H -2.991 -1.969 2.748; H -2.321 -3.377 1.910; H -1.212 -2.265 -1.065; H -0.325 -2.734 0.394; Cl 1.948 -0.163 -1.237; Cl -1.471 1.471 -1.043; Cl 0.519 0.421 2.230"}}, {"species": "HfHCl3", "name": "trichlorohydridohafnium", "formula": "HCl3Hf", "spin": "singlet", "starts_relaxed": {"by the learned potential": 16, "by DFT, until clearly higher": 3}, "in_PBE0-D3(BJ)": {"bonds_to_the_centre": [{"ligand": "H", "count": 1, "distances_Å": {"Hf–H": 1.811}, "bond_order": 0.86, "relaxed_force_constant_N_per_m": 187, "ligand's_intrinsic_charge_e": -0.29}, {"ligand": "Cl", "count": 3, "distances_Å": {"Hf–Cl": 2.302}, "bond_order": 1.09, "relaxed_force_constant_N_per_m": 259, "ligand's_intrinsic_charge_e": -0.31}], "angles_degrees": {"Cl–Hf–Cl": [113], "Cl–Hf–H": [105]}, "centre's_charge_e": {"intrinsic": 1.22, "Bader": 2.36}, "dipole_moment_D": 0.23, "highest_filled_level_eV": -9.23, "orbital_gap_eV": 7.09, "zero_point_energy_kJ_per_mol": 25.6, "entropy_at_298_K_J_per_mol_K": 350, "strongest_harmonic_infrared_bands_[cm⁻¹,km/mol]": [[384, 103], [529, 183], [1800, 208]], "atoms_Å": "Hf 0.000 0.000 0.000; H 1.319 -0.988 -0.750; Cl 0.841 2.140 0.123; Cl -0.373 -0.956 2.061; Cl -1.790 -0.197 -1.434"}}, {"species": "Me2C=CH2", "name": "isobutene", "formula": "C4H8", "smiles": "C=C(C)C", "spin": "singlet"}], "run_times": ["search over shapes, conformers and spins, with the learned potential OrbMol-v2, 3 runs (5 to 17 atoms): 17 to 83 s each on 4 vCPUs (AMD EPYC, Intel Xeon).", "PBE0-D3(BJ) relaxations and vibrations, in the DFT code (17 atoms): 656 s on 8 vCPUs (AMD EPYC).", "single points in four functionals, with PBE0's charges and bond orders, in the DFT code, 2 runs (17 atoms): 189 to 204 s each on 8 vCPUs (AMD EPYC).", "PBE0-D3(BJ) relaxations and vibrations, in the DFT code, 2 runs (5 to 12 atoms): 16 to 387 s each on 4 vCPUs (AMD EPYC).", "single points in four functionals, with PBE0's charges and bond orders, in the DFT code, 2 runs (5 to 12 atoms): 53 to 98 s each on 4 vCPUs (AMD EPYC).", "PBE0 single points without and with spin–orbit coupling, in the DFT code, 2 runs (17 atoms): 24 to 25 s each on 8 vCPUs (AMD EPYC).", "CCSD(T) in a triple-zeta basis, and MP2 in a quadruple-zeta one, in the DFT code, 2 runs (17 atoms): 225 to 422 s each on 32 vCPUs (AMD EPYC).", "PBE0 single points without and with spin–orbit coupling, in the DFT code, 2 runs (5 to 12 atoms): 4 to 10 s each on 4 vCPUs (AMD EPYC).", "CCSD(T) in a triple-zeta basis, and MP2 in a quadruple-zeta one, in the DFT code (5 atoms): 28 s on 16 vCPUs (AMD EPYC).", "CCSD(T) in a triple-zeta basis, and MP2 in a quadruple-zeta one, in the DFT code (12 atoms): 16 s on 8 vCPUs (AMD EPYC).", "search for the saddle point, with the learned potential OrbMol-v2 (17 atoms): 207 s on 4 vCPUs (AMD EPYC).", "PBE0-D3(BJ) saddle search and vibrations, in the DFT code (17 atoms): 1,263 s on 8 vCPUs (AMD EPYC)."]}